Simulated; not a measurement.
{"conductor": "NiAl (CsCl type)", "boundary": "Σ5 (210)[001] symmetric tilt boundary", "disorientation_deg": 36.9, "guest": "N as an interstitial", "series": ["The resistance that guests add to the Σ5 (210)[001] symmetric tilt boundary of NiAl (CsCl type)", "The resistance that N adds to conductors' grain boundaries"], "method": "Landauer transmission at zero bias between two semi-infinite perfect crystals, from plane-wave PAW DFT in our DFT code, in r²SCAN, PBEsol and LAK (the meta-GGA of Lebeda, Aschebrock and Kümmel), all on one structure. The junction's potential comes from a slab of 79 atoms, with about 15 Å or more of each crystal, k-points that span 38 Å or more, a Gaussian smearing of 0.1 eV and no search for lower electronic states. Each crystal's potential comes from a bulk run of its own. The plane waves fade out smoothly around 510 eV in r²SCAN, 480 eV in PBEsol and 570 eV in LAK. The conductance per area, G, is averaged over the electrons' energies at 300 K, with the atoms at rest, and is summed over 944 inequivalent k-points in r²SCAN, which the program refined. With G₁ and G₂ the perfect crystals' ballistic conductances, the specific resistance is 1/G − (1/G₁ + 1/G₂)/2, a formula that takes the arriving electrons' directions to be randomised. 1 fΩ m² is 10⁻¹⁵ Ω m². Those sizes and methods are of the cell with 5.45 guests per nm². The clean boundary has the same cutoffs, in its own repeat.", "structure_found_by": "The clean boundary is flat, ordered and at 0 K. 932 trials on interatomic potentials, ranked by the learned potential PET-MAD, proposed its forms, at the crystal's own composition. r²SCAN relaxed the best in a periodic bicrystal, whose boundaries are about 14 Å apart, and this is the lowest that ended soundly, or the simplest that ties with it. It was then set between two perfect crystals at r²SCAN's lattice, which were held at the offset of that bicrystal's grains, and r²SCAN relaxed the 21 Å between them again, in a slab with about 7 Å or more of each. At 1.36 guests per nm², a learned potential proposed the guest's sites, r²SCAN relaxed 6 of them, and the lowest sound one was taken. Each denser cell starts from that site in a smaller repeat, with no new search, so it needn't be the lowest form at its coverage, and whether it would form wasn't calculated. Every cell was relaxed as a bicrystal with guests at one of its two boundaries, whose grains could part and slide, and then between perfect crystals as the clean one was. The guests are an ordered array, and not a random one. The dilute guest had no moment over 0.1 μB, so no cell has spin.", "tests": "On 15 ordered grain boundaries in 11 conductors, 25 Å of each crystal in the slab changed the resistance by at most 0.5%. Relaxing a region about 10 Å thicker around each of those boundaries changed its resistance by at most 2%. As a second code, SIESTA with TBtrans repeated 200 of our smaller ordered boundaries in PBEsol, on the same structures and by the same formula. Of those, 95 had a guest, and 183 were drawn at random. It gave no result on 2 more. Our DFT code's whole resistance differed from SIESTA's by a median 1.3%, and by at most 20%. In seven null tests, in which the guest was the host's own atom in a shaken supercell, the resistance came within 1.5% of the clean boundary's, and our margin for a real change is twice that. Without the refined run, what the guests add in the main method moved by a median 0.2% of the clean boundary's resistance, and by at most 3%, in 51 cells of 19 cases. A null test at copper's coherent twin was then 3.6% off, so without that run the margin is 7% at a boundary that reflects under a tenth.", "lab_check": "We found no usable measurement of what a known amount of an impurity adds to a boundary's resistance. On elemental metals' clean boundaries this method missed its lab check, as in earlier studies, since real polycrystals resisted up to several times as much.", "the_dilute_site": {"about": "In r²SCAN, PBEsol and RPBE, on r²SCAN's structures, scaled to each method's lattice, at a fixed length and at 0 K. A negative energy favours the boundary over the guest's lowest such site in the bulk. In 20 tests, twice the area moved such an energy by about 0.04 eV on average (3 to 6% of the mean size), and by 0.2 eV at most. The lab check above isn't of these energies.", "sort": "an added atom", "distance_from_the_boundary's_plane_A": 0.04, "segregation_energy_eV": {"r²SCAN": -1.76, "PBEsol": -1.58, "RPBE": -1.63}}, "by_coverage": [{"guests_per_nm2": 1.36, "guests'_spacing_along_their_rows_and_between_those_A": [8.6, 8.6], "doubts": ["Some of these results are doubtful; see the notes after them."], "results": {"r²SCAN": {"specific_resistance_fOhm_m2": 0.918, "conductance_per_fOhm_m2": 0.5259, "perfect_crystal's_ballistic_conductance_per_fOhm_m2": 1.02, "percent_of_channels_reflected": 48.3, "program's_estimate_of_the_k_sum's_error_in_the_conductance_percent": 0.8}, "PBEsol": {"specific_resistance_fOhm_m2": 0.874, "conductance_per_fOhm_m2": 0.5401, "perfect_crystal's_ballistic_conductance_per_fOhm_m2": 1.02, "percent_of_channels_reflected": 47.2, "program's_estimate_of_the_k_sum's_error_in_the_conductance_percent": 0.8}, "LAK": {"specific_resistance_fOhm_m2": 0.969, "conductance_per_fOhm_m2": 0.5115, "perfect_crystal's_ballistic_conductance_per_fOhm_m2": 1.01, "percent_of_channels_reflected": 49.5, "program's_estimate_of_the_k_sum's_error_in_the_conductance_percent": 0.8}}, "clean_boundary's_specific_resistance_fOhm_m2": {"r²SCAN": 0.817, "PBEsol": 0.783, "LAK": 0.851}, "added_resistance_fOhm_m2": {"r²SCAN": 0.101, "PBEsol": 0.091, "LAK": 0.117}, "added_as_percent_of_the_clean": {"r²SCAN": 12, "PBEsol": 12, "LAK": 14}, "agreement": "All 3 methods with a value have it raise the resistance, by 12% to 14%.", "in_r²SCAN": {"guest's_neighbours_within_1.25_times_its_shortest_bonds_A": {"Al": [1.87, 1.89, 1.89, 2.0], "Ni": [2.03]}, "widening_over_the_clean_boundary_A": 0.06, "grains'_slide_from_the_start_A": 0.07, "largest_change_in_a_distance_under_3.5_A_from_the_start_A": 0.02, "guest's_Bader_charge_e": -2.43}, "notes_on_the_results": {"doubts": ["In r²SCAN and PBEsol and LAK this cell or the clean one lacks the second, refined self-consistent run, so their difference is less sure."]}}, {"guests_per_nm2": 2.73, "guests'_spacing_along_their_rows_and_between_those_A": [5.7, 6.4], "doubts": ["Some of these results are doubtful; see the notes after them."], "results": {"r²SCAN": {"specific_resistance_fOhm_m2": 1.03, "conductance_per_fOhm_m2": 0.4975, "perfect_crystal's_ballistic_conductance_per_fOhm_m2": 1.02, "percent_of_channels_reflected": 51.1, "program's_estimate_of_the_k_sum's_error_in_the_conductance_percent": 0.7}, "PBEsol": {"specific_resistance_fOhm_m2": 0.971, "conductance_per_fOhm_m2": 0.513, "perfect_crystal's_ballistic_conductance_per_fOhm_m2": 1.02, "percent_of_channels_reflected": 49.8, "program's_estimate_of_the_k_sum's_error_in_the_conductance_percent": 0.6}, "LAK": {"specific_resistance_fOhm_m2": 1.1, "conductance_per_fOhm_m2": 0.48, "perfect_crystal's_ballistic_conductance_per_fOhm_m2": 1.01, "percent_of_channels_reflected": 52.6, "program's_estimate_of_the_k_sum's_error_in_the_conductance_percent": 0.7}}, "clean_boundary's_specific_resistance_fOhm_m2": {"r²SCAN": 0.817, "PBEsol": 0.783, "LAK": 0.851}, "added_resistance_fOhm_m2": {"r²SCAN": 0.21, "PBEsol": 0.188, "LAK": 0.244}, "added_as_percent_of_the_clean": {"r²SCAN": 26, "PBEsol": 24, "LAK": 29}, "agreement": "All 3 methods with a value have it raise the resistance, by 24% to 29%.", "in_r²SCAN": {"guest's_neighbours_within_1.25_times_its_shortest_bonds_A": {"Al": [1.87, 1.9, 1.9, 2.0], "Ni": [2.03]}, "widening_over_the_clean_boundary_A": 0.13, "grains'_slide_from_the_start_A": 0.29, "largest_change_in_a_distance_under_3.5_A_from_the_start_A": 0.24, "guest's_Bader_charge_e": -2.42}, "notes_on_the_results": {"doubts": ["In r²SCAN and PBEsol and LAK this cell or the clean one lacks the second, refined self-consistent run, so their difference is less sure."]}}, {"guests_per_nm2": 5.45, "guests'_spacing_along_their_rows_and_between_those_A": [2.9, 6.4], "doubts": ["Some of these results are doubtful; see the notes after them."], "results": {"r²SCAN": {"specific_resistance_fOhm_m2": 1.8, "conductance_per_fOhm_m2": 0.3593, "perfect_crystal's_ballistic_conductance_per_fOhm_m2": 1.02, "percent_of_channels_reflected": 64.7, "program's_estimate_of_the_k_sum's_error_in_the_conductance_percent": 0.7}, "PBEsol": {"specific_resistance_fOhm_m2": 1.7, "conductance_per_fOhm_m2": 0.3729, "perfect_crystal's_ballistic_conductance_per_fOhm_m2": 1.02, "percent_of_channels_reflected": 63.5, "program's_estimate_of_the_k_sum's_error_in_the_conductance_percent": 0.7}, "LAK": {"specific_resistance_fOhm_m2": 1.91, "conductance_per_fOhm_m2": 0.3447, "perfect_crystal's_ballistic_conductance_per_fOhm_m2": 1.01, "percent_of_channels_reflected": 66.0, "program's_estimate_of_the_k_sum's_error_in_the_conductance_percent": 0.6}}, "clean_boundary's_specific_resistance_fOhm_m2": {"r²SCAN": 0.817, "PBEsol": 0.783, "LAK": 0.851}, "added_resistance_fOhm_m2": {"r²SCAN": 0.984, "PBEsol": 0.921, "LAK": 1.06}, "added_as_percent_of_the_clean": {"r²SCAN": 120, "PBEsol": 118, "LAK": 125}, "agreement": "All 3 methods with a value have it raise the resistance, by 118% to 125%.", "in_r²SCAN": {"guest's_neighbours_within_1.25_times_its_shortest_bonds_A": {"Al": [1.87, 1.89, 1.89, 2.02], "Ni": [2.02]}, "widening_over_the_clean_boundary_A": 0.17, "grains'_slide_from_the_start_A": 0.48, "largest_change_in_a_distance_under_3.5_A_from_the_start_A": 0.3, "guest's_Bader_charge_e": -2.4}, "notes_on_the_results": {"doubts": ["From its start at the searched site the grains slid by 0.5 Å, and neighbours' distances changed by up to 0.3 Å. So the boundary has changed its form, and the added resistance includes that.", "In r²SCAN and PBEsol and LAK this cell or the clean one lacks the second, refined self-consistent run, so their difference is less sure."]}}], "the_boundary": {"about": "In r²SCAN, for the clean boundary in the periodic bicrystal. A bond joins unlike atoms within 3.1 Å. An atom is disturbed if its neighbours lie, as a root mean square, over a tenth of the shortest bond from their places in either grain.", "lattice_constants_A": [2.864, 2.864, 2.864], "energy_J_m2": 1.189, "excess_volume_A3_per_A2": 0.34, "repeat's_area_A2": 18.3, "the_boundary's_plane_is": "no mirror or glide plane", "disturbed_atoms_per_nm2": 43.6, "net_bonds_missing_per_nm2": 27.3, "shortest_distances_A": {"bicrystal": {"Al–Al": 2.8, "Al–Ni": 2.37, "Ni–Ni": 2.48}, "bulk": {"Al–Al": 2.86, "Al–Ni": 2.48, "Ni–Ni": 2.86}}}, "structure_at_5.45_guests_per_nm2": {"guest's_place_among_the_atoms_between_counted_from_0": 16, "repeat_in_the_plane_A": [[2.8638, 0.0, 0.0], [0.0, 6.4036, 0.0]], "lower_crystal": {"fills_the_heights_below_A": 4.27, "vectors_A": [[2.8638, 0.0, 0.0], [0.0, 6.4036, 0.0], [0.0, -2.5614, 1.2807]], "atoms_A": [["Ni", -0.716, 4.902, 5.231], ["Al", 0.716, 4.261, 7.152]]}, "atoms_between_A": [["Al", 0.716, 2.979, 4.591], ["Ni", 2.147, 4.9, 5.219], ["Al", 0.716, 0.418, 5.879], ["Ni", 2.147, 2.345, 6.505], ["Al", 0.716, 4.271, 7.153], ["Ni", 2.147, 6.192, 7.811], ["Al", 0.716, 1.712, 8.429], ["Ni", 2.147, 3.644, 9.081], ["Al", 0.716, 5.544, 9.727], ["Ni", 2.147, 1.075, 10.361], ["Al", 0.716, 2.98, 10.982], ["Ni", 2.147, 4.845, 11.67], ["Al", 0.716, 0.381, 12.233], ["Ni", 2.147, 2.271, 12.804], ["Al", 0.715, 4.232, 13.737], ["Ni", 2.147, 6.205, 14.029], ["N", 2.147, 3.299, 14.547], ["Al", 2.147, 1.668, 15.47], ["Ni", 0.715, 6.208, 16.098], ["Al", 2.147, 4.215, 16.343], ["Ni", 0.715, 2.291, 17.392], ["Al", 2.147, 0.356, 17.966], ["Ni", 0.715, 4.778, 18.395], ["Al", 2.147, 2.938, 19.236], ["Ni", 0.715, 1.005, 19.861], ["Al", 2.147, 5.466, 20.425], ["Ni", 0.715, 3.586, 21.135], ["Al", 2.147, 1.651, 21.773], ["Ni", 0.715, 6.122, 22.358], ["Al", 2.147, 4.209, 23.043], ["Ni", 0.715, 2.274, 23.702], ["Al", 2.147, 0.354, 24.306], ["Ni", 0.715, 4.848, 24.969]], "upper_crystal": {"fills_the_heights_above_A": 25.279, "vectors_A": [[-2.8638, 0.0, 0.0], [0.0, -6.4036, 0.0], [0.0, 2.5614, 1.2807]], "atoms_A": [["Ni", 3.579, 1.005, 19.836], ["Al", 2.147, 1.646, 21.757]]}}, "run_times": ["r²SCAN relaxation between two leads, in our DFT code (54 atoms): 8 s on one H200.", "r²SCAN relaxation of a bicrystal and its third vector, in our DFT code, 4 runs (88 to 177 atoms): 31 to 149 s each on 32 vCPUs (AMD EPYC, AMD EPYC 9755, Intel Xeon).", "r²SCAN relaxation between two leads, in our DFT code, 3 runs (55 to 217 atoms): 45 to 671 s each on 32 vCPUs (AMD EPYC, Intel Xeon).", "r²SCAN transmission in our DFT code, 2 runs (157 to 313 atoms): 100 to 392 s each on one H100.", "PBEsol transmission in our DFT code, 2 runs (157 to 313 atoms): 102 to 248 s each on one H100.", "LAK transmission in our DFT code, 3 runs (78 to 313 atoms): 55 to 613 s each on one H100.", "r²SCAN transmission in our DFT code, 2 runs (78 to 79 atoms): 631 to 699 s each on 32 vCPUs (Intel Xeon).", "PBEsol transmission in our DFT code, 2 runs (78 to 79 atoms): 218 to 750 s each on 32 vCPUs (AMD EPYC, AMD EPYC 9755).", "r²SCAN relaxation of a bicrystal and its third vector, in our DFT code, 2 runs (44 to 45 atoms): 21 to 98 s each on 16 vCPUs (AMD EPYC, Intel Xeon 6975P-C).", "LAK transmission in our DFT code (79 atoms): 865 s on 32 vCPUs (AMD EPYC)."]}